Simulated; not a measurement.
{"formula": "AgZnF5", "space_group": "P-1", "property": "effective masses", "method": {"name": "r²SCAN without spin–orbit coupling or phonons, as the bare bands' conductivity masses, averaged over each edge's carriers at 300 K", "program": "The DFT code and BoltzTraP2 26.3.1"}, "notes": ["A carrier's mass is the harmonic mean over directions.", "The distance to the next band is the least at one k-point, among the states within 0.1 eV of the edge.", "Coordinates of k are in the reciprocal axes of the conventional cell."], "caution": "Some of these results are doubtful; see the notes after them.", "structure": {"cell": {"a": 4.938, "b": 5.508, "c": 7.751, "alpha": 106.12, "beta": 96.92, "gamma": 106.18}, "sites": [["Ag", "1a", 0, 0, 0], ["Ag", "1g", 0, 0.5, 0.5], ["Zn", "2i", 0.4619, 0.2866, 0.7805], ["F", "2i", 0.1411, 0.9766, 0.7017], ["F", "2i", 0.2227, 0.5086, 0.7252], ["F", "2i", 0.307, 0.9038, 0.1156], ["F", "2i", 0.2788, 0.3635, 0.0364], ["F", "2i", 0.3525, 0.6646, 0.4246]], "relaxed_in": "r²SCAN", "starting_structure": "a calculated one from the Materials Project"}, "values": {"electron_mass_mₑ": 2.0, "electron_masses_by_direction_mₑ": {"at 14° from b": 0.91, "at 10° from a": 3.1, "at 10° from the normal to the ab plane": 17}, "electron_density_of_states_mass_mₑ": 3.9, "effective_density_of_conduction_states_at_300_K_per_cm3": 1.9e+20, "conduction_bottom_at": "near k = (0.44, −0.49, 0.27)", "distance_to_the_next_conduction_band_eV": 0.53, "hole_mass_mₑ": 3.3, "hole_masses_by_direction_mₑ": {"at 8° from [10−1]": 2.0, "at 16° from the normal to the ac plane": 2.9, "at 23° from [1−11]": 14}, "hole_density_of_states_mass_mₑ": 5.0, "effective_density_of_valence_states_at_300_K_per_cm3": 2.8e+20, "valence_top_at": "zone-boundary point k = (0, 0.5, −0.5)", "distance_to_the_next_valence_band_eV": 0.29}, "ground_state": {"method": "r²SCAN", "program": "dft", "energy_above_hull_meV_per_atom": 67, "magnetic_order": "none"}, "notes_on_the_results": {"notes": ["HSE06 puts the conduction bottom at zone-boundary point k = (0.5, −0.5, 0.5), so the electrons' masses may differ from these.", "The gap of these bands, 0.31 eV, is well under HSE06's with spin–orbit coupling, 1.43, so their edges may be other states than the real ones, or have other shapes.", "The remaining notes are on the crystal's structure and ground state.", "The crystal's relaxation moved far from the starting structure.", "In r²SCAN, a gap as narrow as this crystal's is often half the real one, or less."], "on_the_method": {"known_error": "We have no test on bands as narrow as its holes', whose masses depend strongly on the functional, and whose real carriers often hop as small polarons."}}, "run_times": {"this_property": ["r²SCAN single point with band energies, 6 runs (14 atoms, 120 k-points): from 9 s (bands at 1 k-point) to 23 s (bands at 268 k-points) on 16 vCPUs (AMD EPYC), summing to 97 s.", "BoltzTraP2, band interpolation and Boltzmann transport (14 atoms, 3 bands, 666 irreducible k-points): 9 s on 4 vCPUs (Intel Xeon).", "Together these used 26 vCPU-minutes."]}}